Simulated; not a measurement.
{"material": "amorphous SiO₂/largely crystalline HfO₂ with an oxide layer of 75% Ge and 25% Po", "family": "dipole layers between amorphous silica and largely crystalline hafnia", "design": {"dopant": "Po", "codopant": "Ge", "share": 75}, "added_cations_1e14_per_cm2": {"Ge": 5.44, "Po": 1.81}, "method": "Learned potentials made this structure. NEP89 quenched the two films, and PET-MAD relaxed them, and then, with every mass set to 25 u, melted the middle of the stack at 5000 K, held it at 3200 K for 4.5 ps, cooled it to 1400 K in 9 ps and then to 100 K, and relaxed it. r²SCAN at 500 eV (PAW, Γ point, dipole correction) then relaxed it for up to 12 steps, towards 0.12 eV/Å. Atoms tagged 0 stayed where the potentials put them, and those tagged 2 moved as one body. The undoped stacks' and crystalline oxides' values were calculated beforehand in the DFT code, with the same PAW files. A threshold shift is the vacuum step of a blank, which is the same stack with a layer of HfO₂, less this stack's.", "check_against_measurements": "This method missed its check: for six elements, differences between mean shifts were 0.32 V off, where 0.25 was allowed and predicting no change gives 0.44. That supports a large change's direction, and not its size. The other quantities are unchecked. No measured shift was compared for Ge. No measured shift was compared for Po.", "limits": "There is no silicon channel, gate metal or fixed charge, and the layer was put at the interface by hand. The potentials have no explicit long-range electrostatics. PET-MAD's energies favour large dipoles more than r²SCAN's do, so it probably exaggerates differences between layers. The slab's free faces can set its gap. The melt's height is fixed by an assumed volume for each oxide, which the added thickness mostly repeats.", "note": "This is one small glass. Its step scatters from glass to glass by 0.6 to 1.2 V, depending on the layer, so only the mean of many is a prediction. A state's shares are as the DFT code divides it among the atoms, and another division would give other shares.", "zero_of_the_shifts": "The blank only adds HfO₂ to HfO₂, which should shift nothing, yet its vacuum step lies 0.26 ± 0.05 V from that of the stack with no layer, for an unknown cause. So the zero of these shifts is unsure by about that much, and those from the blank were mostly more negative than the measured ones.", "threshold_shift_of_all_cells_V": {"mean": -0.609, "standard_error": 0.074, "cells": 126, "mean_from_the_stack_with_no_layer": -0.348}, "r2SCAN": {"vacuum_step_hafnia_less_silica_eV": 0.156, "slab_gap_eV": 2.66, "highest_filled_state_shares": {"O": 0.95, "Si": 0.0, "Hf": 0.05, "Po": 0.0, "Ge": 0.0}, "lowest_empty_state_shares": {"O": 0.49, "Si": 0.04, "Hf": 0.0, "Po": 0.46, "Ge": 0.01}, "threshold_shift_V": -1.775, "largest_force_left_eV_per_angstrom": 1.092, "dopants": {"Ge": {"effective_coordination_number": 4.03, "oxygen_bond_angstrom": 1.77, "share_of_its_oxygens_on_Si": 0.38, "share_of_its_oxygens_on_Hf": 0.54}, "Po": {"effective_coordination_number": 3.93, "oxygen_bond_angstrom": 2.075, "share_of_its_oxygens_on_Si": 0.62, "share_of_its_oxygens_on_Hf": 0.25}}, "Si_O_Si_bridges": 40, "oxygens_on_one_Si": 17, "O_O_bonds": 0}, "structure_from_the_learned_potentials": {"cell_angstrom": [10.5, 10.5, 30.0], "elements": "O O O O O O Si Si O Si Si O Si Si O O O Si O O O O O Si O Si O O O O O O Si O O Si Si Si O Si O O O O Si O O O Si O O Si Si Si O Si O O O Si O Si O O O Si O O O Si O O O Hf O Hf O O Hf O O O O O Hf Hf O O O O O O Hf O Hf O O O O Hf O O O O O O Hf Hf Hf Hf O O Hf O O O Hf Hf O O O Hf O O O Hf Hf Hf O Hf O O O Hf Hf O O Hf O O O O O Hf Po O Ge O O O Ge O O O O O O O Ge O O O O Ge O Po Ge Ge", "tags": "010010110101110000001111100001100101110110010101000011100010001111111111211221122212122212112112111122211112121122222122212122222121121112112111111111111111111111111111", "positions_angstrom": [[6.141, 8.973, 7.742], [1.496, 5.13, 12.183], [9.391, 1.949, 9.502], [10.166, 5.298, 6.696], [1.147, 7.764, 10.329], [6.963, 2.756, 8.854], [8.289, 3.166, 9.683], [10.131, 0.183, 12.564], [1.742, 6.793, 5.924], [4.427, 8.803, 10.95], [8.683, 5.002, 7.302], [8.876, 0.37, 11.557], [7.085, 4.586, 12.172], [5.199, 0.936, 17.284], [5.403, 3.307, 6.897], [3.148, 7.397, 8.101], [1.824, 9.548, 8.425], [3.17, 6.574, 6.696], [3.683, 3.306, 8.874], [4.172, 9.455, 9.491], [5.627, 9.167, 11.961], [1.771, 8.044, 19.142], [9.426, 7.612, 13.77], [2.883, 3.851, 10.181], [4.479, 7.231, 10.611], [0.199, 6.823, 6.446], [8.494, 9.266, 7.018], [4.538, 7.1, 5.968], [6.724, 8.22, 5.447], [2.316, 2.78, 11.234], [10.281, 3.581, 11.436], [7.877, 6.436, 7.08], [0.592, 8.653, 9.012], [1.624, 4.751, 9.525], [10.077, 9.801, 9.495], [9.019, 0.414, 9.963], [1.681, 8.44, 11.801], [5.959, 8.862, 13.566], [7.638, 0.006, 9.256], [8.135, 6.656, 14.081], [3.776, 5.342, 13.712], [3.407, 5.007, 6.948], [8.854, 4.558, 8.875], [3.767, 0.129, 16.918], [5.357, 8.448, 6.385], [8.22, 5.354, 13.066], [4.016, 9.436, 6.727], [5.967, 3.916, 13.101], [8.147, 7.855, 6.236], [7.968, 3.675, 6.616], [6.979, 1.038, 6.909], [7.304, 10.127, 7.73], [1.068, 2.96, 12.298], [5.078, 5.779, 10.346], [3.82, 2.697, 14.078], [4.506, 4.257, 7.863], [0.11, 7.644, 7.848], [5.345, 5.358, 8.777], [6.782, 7.451, 13.675], [3.329, 9.028, 8.175], [9.567, 7.525, 5.468], [6.842, 2.643, 7.244], [7.785, 3.497, 11.176], [9.658, 10.268, 14.011], [3.045, 9.254, 11.673], [4.716, 4.055, 14.142], [3.979, 4.758, 10.935], [6.583, 10.34, 17.263], [6.464, 5.683, 11.153], [9.812, 8.867, 14.777], [0.483, 9.42, 12.069], [0.585, 1.441, 12.501], [10.347, 3.541, 24.552], [10.47, 3.916, 19.159], [8.536, 8.679, 19.416], [10.346, 10.232, 23.026], [5.096, 9.113, 22.739], [5.012, 0.036, 18.937], [4.231, 4.242, 17.273], [5.095, 6.391, 22.54], [5.096, 3.862, 22.73], [6.844, 3.542, 24.549], [6.621, 2.478, 20.447], [8.596, 9.117, 22.733], [4.984, 1.439, 20.418], [6.846, 4.98, 23.02], [10.348, 6.348, 24.491], [10.344, 1.098, 24.503], [2.594, 3.372, 16.535], [1.595, 9.112, 22.734], [1.673, 0.998, 15.241], [3.312, 5.636, 20.86], [1.595, 7.639, 24.123], [3.311, 5.95, 17.343], [1.567, 6.775, 17.02], [8.597, 3.866, 22.737], [3.269, 10.416, 20.896], [6.716, 7.65, 20.661], [10.174, 10.464, 20.922], [6.532, 8.997, 19.129], [5.104, 1.14, 22.542], [8.596, 6.394, 22.537], [3.343, 8.788, 24.554], [8.657, 5.43, 18.919], [5.68, 1.428, 15.756], [9.144, 0.619, 18.557], [7.178, 3.999, 19.187], [1.596, 2.392, 24.128], [8.571, 6.775, 20.454], [5.095, 7.641, 24.126], [8.259, 6.213, 15.644], [5.408, 4.983, 18.849], [10.348, 4.978, 23.02], [3.346, 6.345, 24.495], [1.6, 6.389, 22.537], [10.344, 8.789, 24.55], [3.346, 10.226, 23.025], [3.232, 9.44, 18.676], [6.845, 6.348, 24.494], [6.846, 8.79, 24.552], [8.597, 1.146, 22.542], [10.452, 9.237, 19.304], [1.598, 3.859, 22.733], [1.347, 5.928, 15.234], [3.347, 3.539, 24.55], [3.347, 4.978, 23.02], [8.595, 7.644, 24.122], [5.097, 2.394, 24.124], [3.348, 1.097, 24.495], [8.523, 1.2, 20.456], [1.592, 1.139, 22.545], [8.854, 3.093, 20.015], [2.736, 8.483, 16.895], [6.846, 10.232, 23.027], [1.475, 6.45, 20.425], [0.73, 2.456, 20.226], [1.935, 7.451, 13.018], [8.596, 2.394, 24.129], [10.097, 7.551, 17.65], [10.401, 5.211, 20.925], [6.85, 1.099, 24.502], [8.63, 8.917, 15.914], [4.896, 2.316, 18.148], [5.157, 6.324, 20.359], [2.78, 9.682, 15.188], [1.604, 0.161, 19.077], [2.119, 5.834, 13.71], [10.284, 2.995, 17.4], [6.96, 7.552, 17.751], [6.928, 10.08, 14.046], [8.468, 7.43, 16.934], [1.153, 5.482, 18.656], [3.319, 2.447, 20.516], [6.871, 10.455, 20.776], [5.251, 4.363, 15.627], [6.908, 5.22, 20.937], [4.664, 8.757, 14.494], [8.616, 1.224, 15.728], [2.325, 2.582, 15.041], [7.518, 2.835, 17.637], [0.775, 8.672, 15.414], [1.299, 3.445, 13.857], [4.617, 8.036, 19.333], [8.951, 1.906, 17.294], [10.39, 7.757, 20.724], [0.133, 5.438, 10.714], [7.102, 0.376, 15.58], [1.962, 1.289, 20.552]]}, "structure_after_r2SCAN": {"cell_angstrom": [10.5, 10.5, 30.0], "elements": "O O O O O O Si Si O Si Si O Si Si O O O Si O O O O O Si O Si O O O O O O Si O O Si Si Si O Si O O O O Si O O O Si O O Si Si Si O Si O O O Si O Si O O O Si O O O Si O O O Hf O Hf O O Hf O O O O O Hf Hf O O O O O O Hf O Hf O O O O Hf O O O O O O Hf Hf Hf Hf O O Hf O O O Hf Hf O O O Hf O O O Hf Hf Hf O Hf O O O Hf Hf O O Hf O O O O O Hf Po O Ge O O O Ge O O O O O O O Ge O O O O Ge O Po Ge Ge", "tags": "010010110101110000001111100001100101110110010101000011100010001111111111211221122212122212112112111122211112121122222122212122222121121112112111111111111111111111111111", "positions_angstrom": [[6.141, 8.973, 7.742], [1.652, 5.271, 12.332], [9.391, 1.949, 9.502], [10.166, 5.298, 6.696], [1.124, 7.762, 10.346], [6.963, 2.756, 8.854], [8.295, 3.187, 9.666], [10.003, 0.076, 12.572], [1.742, 6.793, 5.924], [4.344, 8.791, 10.949], [8.683, 5.002, 7.302], [8.766, 0.31, 11.549], [7.251, 4.804, 12.1], [4.787, 0.477, 17.516], [5.403, 3.307, 6.897], [3.148, 7.397, 8.101], [1.824, 9.548, 8.425], [3.17, 6.574, 6.696], [3.683, 3.306, 8.874], [4.172, 9.455, 9.491], [5.565, 9.171, 11.913], [1.491, 7.476, 19.346], [9.561, 7.741, 13.945], [2.947, 3.817, 10.226], [4.39, 7.203, 10.63], [0.199, 6.823, 6.446], [8.494, 9.266, 7.018], [4.538, 7.1, 5.968], [6.724, 8.22, 5.447], [2.386, 2.675, 11.191], [10.416, 3.538, 11.601], [7.877, 6.436, 7.08], [0.592, 8.653, 9.012], [1.683, 4.761, 9.687], [10.077, 9.801, 9.495], [9.014, 0.411, 9.968], [1.606, 8.451, 11.844], [5.91, 8.827, 13.497], [7.638, 0.006, 9.256], [8.26, 6.77, 13.991], [3.889, 5.523, 13.875], [3.407, 5.007, 6.948], [8.854, 4.558, 8.875], [3.345, -0.307, 17.136], [5.357, 8.448, 6.385], [8.497, 5.612, 12.808], [4.016, 9.436, 6.727], [6.232, 4.366, 13.238], [8.147, 7.855, 6.236], [7.968, 3.675, 6.616], [6.979, 1.038, 6.909], [7.304, 10.127, 7.73], [1.162, 2.676, 12.273], [5.087, 5.789, 10.348], [4.218, 2.85, 13.742], [4.506, 4.257, 7.863], [0.11, 7.644, 7.848], [5.345, 5.358, 8.777], [6.924, 7.544, 13.501], [3.329, 9.028, 8.175], [9.567, 7.525, 5.468], [6.842, 2.643, 7.244], [7.859, 3.605, 11.163], [9.512, 10.374, 14.059], [2.945, 9.278, 11.612], [4.899, 4.248, 14.179], [4.089, 4.686, 10.978], [6.186, 9.982, 17.298], [6.539, 5.803, 11.04], [9.708, 9.04, 14.972], [0.28, 9.248, 12.126], [0.563, 1.207, 12.276], [10.024, 3.004, 24.782], [10.171, 3.409, 19.412], [8.252, 8.163, 19.614], [10.022, 9.694, 23.257], [4.773, 8.576, 22.97], [4.708, -0.502, 19.088], [4.244, 3.659, 17.3], [4.772, 5.854, 22.77], [4.773, 3.325, 22.96], [6.521, 3.005, 24.78], [6.318, 1.934, 20.715], [8.272, 8.58, 22.964], [4.695, 0.865, 20.649], [6.522, 4.443, 23.25], [10.025, 5.81, 24.722], [10.02, 0.561, 24.734], [2.814, 2.681, 16.296], [1.272, 8.575, 22.965], [2.567, 0.502, 14.319], [3.0, 5.117, 21.067], [1.272, 7.102, 24.354], [3.014, 5.133, 17.499], [1.448, 6.24, 17.336], [8.274, 3.33, 22.968], [2.979, 9.838, 21.114], [6.414, 7.11, 20.765], [9.852, 9.959, 21.12], [6.256, 8.462, 19.261], [4.78, 0.604, 22.773], [8.273, 5.857, 22.768], [3.02, 8.25, 24.784], [8.364, 4.919, 19.212], [5.138, 1.159, 15.983], [8.713, 0.157, 18.723], [6.894, 3.503, 19.52], [1.273, 1.856, 24.359], [8.283, 6.267, 20.695], [4.772, 7.104, 24.357], [8.167, 6.149, 15.493], [5.173, 4.511, 19.015], [10.025, 4.441, 23.251], [3.023, 5.808, 24.726], [1.277, 5.852, 22.768], [10.021, 8.252, 24.781], [3.022, 9.689, 23.256], [2.93, 8.878, 18.864], [6.522, 5.811, 24.725], [6.523, 8.253, 24.783], [8.274, 0.609, 22.773], [10.162, 8.706, 19.506], [1.274, 3.322, 22.964], [1.325, 5.937, 15.297], [3.024, 3.002, 24.781], [3.024, 4.44, 23.251], [8.272, 7.107, 24.352], [4.774, 1.857, 24.355], [3.025, 0.56, 24.725], [8.177, 0.642, 20.678], [1.269, 0.602, 22.776], [8.571, 2.522, 20.242], [2.617, 7.85, 17.13], [6.523, 9.695, 23.258], [1.165, 5.921, 20.676], [0.534, 1.964, 20.368], [1.958, 7.601, 13.173], [8.273, 1.856, 24.359], [9.889, 7.22, 17.685], [10.094, 4.687, 21.167], [6.527, 0.562, 24.733], [8.45, 8.848, 16.007], [4.539, 1.817, 18.446], [4.835, 5.79, 20.561], [2.738, 9.223, 15.309], [1.305, -0.393, 19.308], [2.219, 5.971, 13.844], [9.926, 2.557, 17.629], [6.796, 7.266, 17.71], [6.682, 10.129, 14.092], [8.304, 7.271, 16.88], [0.827, 4.999, 18.901], [3.053, 1.879, 20.862], [6.524, 9.896, 20.967], [5.285, 4.246, 15.738], [6.564, 4.708, 21.194], [4.607, 8.529, 14.362], [8.195, 1.045, 15.888], [2.846, 2.193, 14.655], [7.108, 2.423, 17.877], [0.618, 9.104, 15.717], [1.544, 3.072, 13.781], [4.344, 7.482, 19.484], [8.561, 1.515, 17.532], [10.098, 7.245, 20.925], [0.209, 5.355, 10.953], [6.663, 0.26, 15.712], [1.68, 0.744, 20.792]]}, "run_times": ["melt and quench of 2 cells with the learned potential PET-MAD, 64 runs (168 atoms): 3,401 to 5,595 s each on 4 vCPUs (AMD EPYC, Intel Xeon).", "r²SCAN relaxation, 128 runs (168 atoms): 415 to 2,333 s each on 16 vCPUs (AMD EPYC, Intel Xeon).", "HSE06 single point, 4 runs (168 atoms): 967 to 1,011 s each on 16 vCPUs (AMD EPYC)."]}